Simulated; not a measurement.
{"formula": "Li2Pb3NpSe6", "space_group": "C2/m", "property": "altermagnetism and spin splitting", "method": {"name": "r²SCAN+rVV10", "program": "dft", "known_error": "Its classing of a given order agreed with a second analysis for all 137 antiferromagnets in our tests, so it is as sure as the calculated order and structure."}, "notes": ["These values belong to the calculated collinear order, which may well not be the real one, and another order would have others.", "The values leave out spin–orbit coupling.", "The remaining notes are on the crystal's structure and ground state.", "A partly filled 5f shell has several states in r²SCAN, and a calculation can end in one that is up to 0.1 eV per atom above the lowest, with another gap and another ranking of the magnetic orders.", "The moments on neptunium are the spins alone, without the orbital moment, which opposes the spin and is usually as large or larger. The real moments on neptunium, and their order, may be quite different, or they may vanish.", "r²SCAN puts the filled 5f levels of neptunium too high and the empty ones too low, so the real gap may be much wider than r²SCAN's.", "With spin–orbit coupling a gap in r²SCAN+rVV10 is usually too narrow, so it needn't be nearer the real one than the gap without.", "r²SCAN+rVV10 can choose the wrong magnetic order, or give one to a crystal that really has none."], "caution": "The crystal's structure or ground state is in some doubt; see the notes after the results.", "structure": {"cell": {"a": 7.171, "b": 12.419, "c": 7.353, "beta": 108.43}, "sites": [["Li", "4g", 0, 0.173, 0], ["Pb", "2c", 0, 0, 0.5], ["Pb", "4h", 0, 0.3339, 0.5], ["Np", "2b", 0, 0.5, 0], ["Se", "4i", 0.253, 0, 0.236], ["Se", "8j", 0.2398, 0.3373, 0.2218]], "relaxed_in": "r²SCAN+rVV10", "starting_structure": "a calculated one from the Alexandria database"}, "values": {"is_altermagnet": false, "largest_spin_moment_within_a_sphere_μB": 3.09}, "ground_state": {"method": "r²SCAN+rVV10", "program": "dft", "energy_above_hull_meV_per_atom": 17, "magnetic_order": "antiferromagnetic"}, "notes_on_the_results": {"notes": ["In the calculated order, spins are opposed in 2/3 of the Np–Np pairs at 7.17 Å and in none at 7.35 Å. The real crystal's pattern can be another.", "It isn't an altermagnet, since a translation takes one spin's atoms to the other's, which makes the two spins' bands the same at every k-point. None of the orders that were searched is one.", "The remaining notes are on the crystal's structure and ground state.", "The ground state's band edges weren't searched for again with spin–orbit coupling, so its gap with that may be too wide."]}}